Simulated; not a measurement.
{"material": "Sn(100) on In₂O₃(110) (bixbyite structure)", "family": "metal films on oxides and halides", "design": {"metal": "Sn(100)", "substrate": "In2O3(110)"}, "interface": "Sn(100) on In₂O₃(110) (bixbyite structure)", "metal_structure": "β-tin", "model": "A clean film on a clean face, at 0 K. It is strained to a common cell with at least six of its atoms to a layer, and never to a smaller one or a multiple of that, even where the two lattices match, so it usually meets the face at many different sites. The work of adhesion is the work to part them, or twice the metal's surface energy if that is less. The contact angle follows from it by the Young–Dupré equation.", "method": "r²SCAN+rVV10 with PAW at 450 eV, in the DFT code. The learned potential PET-MAD searched for the face's reconstruction and the film's placing, and DFT relaxed the lowest that it found, with the ceramic's lower half held and the film's outer layers rigid. There is no dipole correction. Each material's crystal and surface energy, and an insulator's band edges, were calculated once beforehand, and aren't among this design's timed runs.", "check_against_measurements": {"summary": "The work of adhesion was compared with published wetting, mostly read at second hand (Harding 1970, Ogino 1973, Li 1992, Gladkikh 2015, and others). Nearly all is of liquid drops, whose works were divided by 0.78, the median ratio of the liquids' measured tensions to the calculated surface energies. On 46 pairs, changes were 0.73 J/m² off, against 0.84 for predicting none, but changes of substrate alone were no better than predicting none, and Fe, Co and Ni on silica came out about 1 J/m² too low. So the least change is supported only for a change of metal. A single contact angle, fitted to all pairs, does better, at 0.60. Pairs that reacted in the laboratory were left out, though some are allowed here, such as Ti on MgO. The angle was not scored, and the height and the barrier are unchecked. Three pairs that were found later, on Y₂O₃ and BaTiO₃, were missed by 0.4 to 0.6 J/m², and leave those figures nearly as they are. Only 16 of the listed crystals were compared, so the rest are unchecked, as are films of Sb, Bi and compounds.", "properties": {"work of adhesion": {"bar": "missed, with an error in a change of 0.73 J/m² where at most 0.45 was allowed, and 73% of signs right where 80% were needed", "least_change_taken_as_resolved": "0.8 J/m²"}}, "failed": {"a work of adhesion's change between two substrates": "an error in a change of 0.68 J/m², against a bar of 0.45 and 0.60 for predicting no change"}}, "warnings": ["A barrier below about 1 eV may be no barrier at all, since r²SCAN's Fermi level stops near its own conduction edge, which lies up to 0.8 eV below HSE06's."], "caution": "Some of these results are doubtful; see the notes after them.", "work_of_adhesion_J_per_m2": 1.02, "work_to_part_J_per_m2": 1.02, "work_to_part_before_sides_relax_J_per_m2": 1.61, "work_to_part_by_PET_MAD_J_per_m2": 0.79, "given_back_as_sides_relax_J_per_m2": {"film": 0.22, "ceramic": 0.37}, "contact_angle_degrees": 44, "metal_surface_energy_J_per_m2": 0.59, "ceramic_surface_energy_mean_of_both_faces_J_per_m2": 1.53, "first_layer_above_highest_ceramic_atom_angstrom": 2.25, "first_layer_to_nearest_ceramic_atom": {"Sn–O": {"least_angstrom": 2.16, "mean_angstrom": 2.89, "film_atoms": 16, "film_atoms_near_the_least": 7, "near_means_within_angstrom": 0.35}, "Sn–In": {"least_angstrom": 2.85, "mean_angstrom": 3.21, "film_atoms": 16, "film_atoms_near_the_least": 6, "near_means_within_angstrom": 0.35}}, "in_the_top_angstrom_of_a_cell_of_the_bare_face": "6 O and 4 In", "area_angstrom2": 145.1, "film_principal_strains": [0.0468, -0.0641], "angle_as_laid_between_film_shortest_in_plane_bond_and_face_shortest_repeat_degrees": 5.2, "k_mesh": [3, 2, 1], "electron_barrier_with_HSE06_edges_eV": -0.17, "ceramic_HSE06_gap_on_its_mesh_eV": 2.65, "barrier_range_over_the_middle_atoms_eV": 0.49, "barrier_definition": "The bulk's HSE06 conduction edge, lined up on the electrostatic potential at the slab's middle atoms, less the slab's r²SCAN+rVV10 Fermi level. The range is the span of those atoms' line-ups. That span is between single sites of a thin, relaxed slab, and isn't the mean's error. In 173 test designs the innermost atoms alone moved the mean by at most about 0.25 eV.", "bulk_HSE06_and_r2SCAN_edges_seconds_on_16_CPUs": 905, "structure_relaxed_by_PET_MAD": {"cell_angstrom": [[8.772, 0.0, 0.0], [2.924, 16.54, 0.0], [0.0, 0.0, 35.483]], "elements": ["O", "O", "O", "O", "In", "In", "O", "O", "In", "In", "In", "In", "O", "O", "In", "In", "O", "O", "O", "O", "In", "In", "O", "O", "O", "O", "O", "O", "In", "In", "In", "In", "O", "O", "O", "O", "O", "O", "In", "In", "O", "O", "O", "O", "In", "In", "O", "O", "In", "In", "In", "In", "O", "O", "In", "In", "O", "O", "O", "O", "In", "In", "O", "O", "O", "O", "O", "O", "In", "In", "In", "In", "O", "O", "O", "O", "O", "O", "In", "In", "O", "O", "O", "O", "In", "In", "O", "O", "In", "In", "In", "In", "O", "O", "In", "In", "O", "O", "O", "O", "In", "In", "O", "O", "O", "O", "O", "O", "In", "In", "In", "In", "O", "O", "O", "O", "O", "O", "In", "In", "O", "O", "O", "O", "In", "In", "O", "O", "In", "In", "In", "In", "O", "O", "In", "In", "O", "O", "O", "O", "In", "In", "O", "O", "O", "O", "O", "O", "In", "In", "In", "In", "O", "O", "O", "O", "O", "O", "In", "In", "Sn", "Sn", "Sn", "Sn", "Sn", "Sn", "Sn", "Sn", "Sn", "Sn", "Sn", "Sn", "Sn", "Sn", "Sn", "Sn", "Sn", "Sn", "Sn", "Sn", "Sn", "Sn", "Sn", "Sn", "Sn", "Sn", "Sn", "Sn", "Sn", "Sn", "Sn", "Sn", "Sn", "Sn", "Sn", "Sn", "Sn", "Sn", "Sn", "Sn", "Sn", "Sn", "Sn", "Sn", "Sn", "Sn", "Sn", "Sn", "Sn", "Sn", "Sn", "Sn", "Sn", "Sn", "Sn", "Sn", "Sn", "Sn", "Sn", "Sn", "Sn", "Sn", "Sn", "Sn"], "positions_angstrom": [[6.474, 0.1, 5.5], [3.55, 8.37, 5.5], [3.742, 2.054, 5.558], [9.59, 10.324, 5.558], [1.669, 1.827, 5.794], [7.517, 10.097, 5.794], [6.102, 5.756, 5.714], [3.178, 14.026, 5.714], [7.3, 16.518, 5.914], [10.224, 8.248, 5.914], [7.316, 4.133, 5.922], [4.392, 12.403, 5.922], [8.435, 2.392, 5.707], [5.511, 10.662, 5.707], [4.131, 6.4, 6.093], [9.979, 14.67, 6.093], [2.006, 6.178, 6.046], [7.853, 14.448, 6.046], [8.055, 8.102, 6.023], [5.131, 16.372, 6.023], [7.132, 1.166, 7.237], [4.208, 9.436, 7.237], [8.353, 5.175, 7.426], [5.429, 13.445, 7.426], [1.941, 2.932, 7.524], [7.789, 11.202, 7.524], [6.291, 3.176, 7.482], [3.367, 11.446, 7.482], [4.176, 2.817, 7.577], [10.024, 11.087, 7.577], [7.106, 6.943, 7.495], [4.182, 15.213, 7.495], [3.883, 4.915, 7.729], [9.731, 13.185, 7.729], [5.008, 0.78, 7.808], [2.084, 9.05, 7.808], [5.048, 7.526, 7.733], [10.895, 15.795, 7.733], [1.675, 5.075, 7.827], [7.523, 13.345, 7.827], [4.986, 16.536, 9.02], [7.91, 8.266, 9.02], [8.08, 1.842, 9.082], [5.156, 10.112, 9.082], [7.514, 3.982, 9.168], [4.59, 12.252, 9.168], [2.256, 6.555, 9.336], [8.103, 14.825, 9.336], [1.457, 2.078, 9.428], [7.304, 10.348, 9.428], [4.402, 6.202, 9.388], [10.25, 14.472, 9.388], [6.542, 5.849, 9.417], [3.618, 14.119, 9.417], [4.179, 0.147, 9.639], [10.027, 8.417, 9.639], [3.604, 2.296, 9.661], [9.452, 10.566, 9.661], [0.834, 4.162, 9.713], [6.682, 12.432, 9.713], [7.118, 7.364, 10.9], [4.194, 15.634, 10.9], [3.786, 4.893, 11.02], [9.634, 13.163, 11.02], [6.711, 3.374, 11.035], [3.787, 11.644, 11.035], [4.91, 7.481, 11.066], [10.757, 15.751, 11.066], [7.508, 1.314, 11.177], [4.584, 9.584, 11.177], [1.66, 5.449, 11.177], [7.508, 13.719, 11.177], [5.421, 0.905, 11.279], [2.497, 9.175, 11.279], [0.954, 1.244, 11.336], [6.802, 9.514, 11.336], [9.199, 7.261, 11.34], [6.275, 15.531, 11.34], [4.584, 2.961, 11.419], [10.432, 11.231, 11.419], [9.446, 4.258, 12.668], [6.564, 12.491, 12.676], [6.804, 6.242, 12.735], [3.882, 14.496, 12.706], [4.587, 6.073, 12.723], [10.435, 14.334, 12.707], [3.35, 1.916, 12.938], [9.215, 10.178, 12.959], [7.297, 4.136, 12.986], [4.399, 12.396, 12.956], [4.388, -0.001, 12.948], [1.467, 8.271, 12.967], [2.5, 6.371, 13.048], [8.349, 14.625, 13.047], [1.259, 2.207, 13.208], [7.12, 10.444, 13.223], [7.817, 2.041, 13.253], [4.902, 10.29, 13.257], [5.154, 4.033, 13.34], [2.248, 12.292, 13.332], [1.25, 5.307, 14.486], [7.132, 13.555, 14.502], [5.41, 1.006, 14.618], [2.508, 9.282, 14.674], [4.898, 7.01, 14.671], [10.737, 15.294, 14.615], [9.21, 7.378, 14.712], [6.28, 15.612, 14.649], [7.118, 6.938, 14.775], [4.191, 15.227, 14.72], [4.163, 2.828, 14.769], [10.046, 11.099, 14.78], [0.923, 0.792, 14.888], [6.817, 9.046, 14.911], [7.907, 4.882, 15.001], [5.006, 13.146, 14.919], [2.042, 3.381, 14.961], [7.934, 11.621, 14.997], [7.485, 0.888, 14.993], [4.607, 9.147, 15.011], [4.965, 4.119, 16.349], [10.828, 12.4, 16.321], [2.288, 6.025, 16.226], [8.136, 14.209, 16.281], [1.679, 8.149, 16.35], [7.485, 16.382, 16.281], [7.971, 2.391, 16.572], [5.174, 10.656, 16.525], [4.407, 6.194, 16.626], [10.261, 14.48, 16.564], [1.405, 2.029, 16.579], [7.346, 10.328, 16.614], [3.58, 1.688, 16.597], [9.494, 10.0, 16.742], [7.074, 4.258, 16.905], [4.198, 12.538, 16.758], [6.541, 6.383, 16.901], [3.626, 14.688, 16.798], [3.777, 8.233, 17.004], [6.657, -0.049, 16.919], [4.065, 3.139, 18.099], [10.057, 11.521, 18.172], [0.76, 0.782, 18.202], [6.767, 9.035, 18.173], [9.734, 7.429, 18.337], [6.673, 15.745, 18.132], [1.962, 3.316, 18.149], [7.858, 11.676, 18.39], [1.596, 5.324, 18.077], [7.497, 13.8, 18.279], [7.468, 1.222, 18.358], [4.703, 9.536, 18.343], [8.313, 5.059, 18.595], [5.357, 13.292, 18.453], [3.724, 5.332, 18.65], [9.741, 13.704, 18.648], [6.129, 2.995, 18.682], [3.425, 11.396, 18.542], [7.538, 7.162, 18.598], [4.633, 15.498, 18.476], [15.918, 15.006, 21.17], [9.845, 16.851, 21.048], [12.519, 18.564, 21.014], [17.664, 23.114, 21.116], [15.125, 21.657, 20.804], [10.924, 25.312, 21.379], [13.448, 27.279, 21.136], [13.23, 12.392, 20.177], [9.932, 13.771, 20.791], [12.589, 15.281, 21.209], [15.38, 17.948, 20.938], [11.607, 21.393, 20.865], [17.768, 19.83, 20.858], [13.431, 24.214, 20.402], [16.12, 25.734, 21.141], [19.035, 28.009, 20.544], [7.7, 11.726, 24.078], [10.314, 13.801, 24.144], [12.978, 15.868, 24.081], [9.29, 20.018, 24.15], [15.516, 17.981, 23.913], [11.85, 22.052, 24.065], [14.353, 24.148, 24.065], [16.865, 26.271, 24.026], [15.751, 14.61, 24.055], [9.555, 16.75, 24.025], [12.076, 18.785, 24.029], [17.181, 22.89, 24.039], [14.636, 20.856, 24.104], [10.874, 24.898, 24.203], [13.389, 27.067, 24.064], [13.116, 12.62, 24.149], [16.184, 15.014, 27.05], [9.971, 17.082, 27.05], [12.529, 19.15, 27.05], [17.646, 23.284, 27.05], [15.088, 21.217, 27.05], [11.433, 25.352, 27.05], [13.991, 27.419, 27.05], [13.626, 12.947, 27.05], [9.88, 13.464, 27.05], [12.438, 15.531, 27.05], [14.996, 17.599, 27.05], [11.342, 21.734, 27.05], [17.555, 19.666, 27.05], [13.9, 23.801, 27.05], [16.458, 25.869, 27.05], [19.017, 27.936, 27.05], [7.961, 11.913, 29.984], [10.519, 13.981, 29.984], [13.078, 16.048, 29.984], [9.423, 20.183, 29.984], [15.636, 18.116, 29.984], [11.981, 22.251, 29.984], [14.54, 24.318, 29.984], [17.098, 26.386, 29.984], [15.545, 14.498, 29.984], [9.331, 16.565, 29.984], [11.89, 18.633, 29.984], [17.007, 22.768, 29.984], [14.448, 20.7, 29.984], [10.793, 24.835, 29.984], [13.352, 26.902, 29.984], [12.986, 12.43, 29.984]]}, "structure_relaxed_by_DFT": {"cell_angstrom": [[8.772, 0.0, 0.0], [2.924, 16.54, 0.0], [0.0, 0.0, 35.483]], "elements": ["O", "O", "O", "O", "In", "In", "O", "O", "In", "In", "In", "In", "O", "O", "In", "In", "O", "O", "O", "O", "In", "In", "O", "O", "O", "O", "O", "O", "In", "In", "In", "In", "O", "O", "O", "O", "O", "O", "In", "In", "O", "O", "O", "O", "In", "In", "O", "O", "In", "In", "In", "In", "O", "O", "In", "In", "O", "O", "O", "O", "In", "In", "O", "O", "O", "O", "O", "O", "In", "In", "In", "In", "O", "O", "O", "O", "O", "O", "In", "In", "O", "O", "O", "O", "In", "In", "O", "O", "In", "In", "In", "In", "O", "O", "In", "In", "O", "O", "O", "O", "In", "In", "O", "O", "O", "O", "O", "O", "In", "In", "In", "In", "O", "O", "O", "O", "O", "O", "In", "In", "O", "O", "O", "O", "In", "In", "O", "O", "In", "In", "In", "In", "O", "O", "In", "In", "O", "O", "O", "O", "In", "In", "O", "O", "O", "O", "O", "O", "In", "In", "In", "In", "O", "O", "O", "O", "O", "O", "In", "In", "Sn", "Sn", "Sn", "Sn", "Sn", "Sn", "Sn", "Sn", "Sn", "Sn", "Sn", "Sn", "Sn", "Sn", "Sn", "Sn", "Sn", "Sn", "Sn", "Sn", "Sn", "Sn", "Sn", "Sn", "Sn", "Sn", "Sn", "Sn", "Sn", "Sn", "Sn", "Sn", "Sn", "Sn", "Sn", "Sn", "Sn", "Sn", "Sn", "Sn", "Sn", "Sn", "Sn", "Sn", "Sn", "Sn", "Sn", "Sn", "Sn", "Sn", "Sn", "Sn", "Sn", "Sn", "Sn", "Sn", "Sn", "Sn", "Sn", "Sn", "Sn", "Sn", "Sn", "Sn"], "positions_angstrom": [[6.474, 0.1, 5.5], [3.55, 8.37, 5.5], [3.742, 2.054, 5.558], [9.59, 10.324, 5.558], [1.669, 1.827, 5.794], [7.517, 10.097, 5.794], [6.102, 5.756, 5.714], [3.178, 14.026, 5.714], [7.3, 16.518, 5.914], [10.224, 8.248, 5.914], [7.316, 4.133, 5.922], [4.392, 12.403, 5.922], [8.435, 2.392, 5.707], [5.511, 10.662, 5.707], [4.131, 6.4, 6.093], [9.979, 14.67, 6.093], [2.006, 6.178, 6.046], [7.853, 14.448, 6.046], [8.055, 8.102, 6.023], [5.131, 16.372, 6.023], [7.132, 1.166, 7.237], [4.208, 9.436, 7.237], [8.353, 5.175, 7.426], [5.429, 13.445, 7.426], [1.941, 2.932, 7.524], [7.789, 11.202, 7.524], [6.291, 3.176, 7.482], [3.367, 11.446, 7.482], [4.176, 2.817, 7.577], [10.024, 11.087, 7.577], [7.106, 6.943, 7.495], [4.182, 15.213, 7.495], [3.883, 4.915, 7.729], [9.731, 13.185, 7.729], [5.008, 0.78, 7.808], [2.084, 9.05, 7.808], [5.048, 7.526, 7.733], [10.895, 15.795, 7.733], [1.675, 5.075, 7.827], [7.523, 13.345, 7.827], [4.986, 16.536, 9.02], [7.91, 8.266, 9.02], [8.08, 1.842, 9.082], [5.156, 10.112, 9.082], [7.514, 3.982, 9.168], [4.59, 12.252, 9.168], [2.256, 6.555, 9.336], [8.103, 14.825, 9.336], [1.457, 2.078, 9.428], [7.304, 10.348, 9.428], [4.402, 6.202, 9.388], [10.25, 14.472, 9.388], [6.542, 5.849, 9.417], [3.618, 14.119, 9.417], [4.179, 0.147, 9.639], [10.027, 8.417, 9.639], [3.604, 2.296, 9.661], [9.452, 10.566, 9.661], [0.834, 4.162, 9.713], [6.682, 12.432, 9.713], [7.118, 7.364, 10.9], [4.194, 15.634, 10.9], [3.786, 4.893, 11.02], [9.634, 13.163, 11.02], [6.711, 3.374, 11.035], [3.787, 11.644, 11.035], [4.91, 7.481, 11.066], [10.757, 15.751, 11.066], [7.508, 1.314, 11.177], [4.584, 9.584, 11.177], [1.66, 5.449, 11.177], [7.508, 13.719, 11.177], [5.421, 0.905, 11.279], [2.497, 9.175, 11.279], [0.954, 1.244, 11.336], [6.802, 9.514, 11.336], [9.199, 7.261, 11.34], [6.275, 15.531, 11.34], [4.584, 2.961, 11.419], [10.432, 11.231, 11.419], [9.445, 4.256, 12.649], [6.562, 12.489, 12.659], [6.803, 6.24, 12.716], [3.885, 14.491, 12.689], [4.587, 6.072, 12.729], [10.437, 14.328, 12.715], [3.345, 1.914, 12.916], [9.211, 10.183, 12.94], [7.298, 4.133, 12.994], [4.398, 12.389, 12.968], [4.388, -0.001, 12.954], [1.466, 8.273, 12.978], [2.498, 6.367, 13.029], [8.35, 14.621, 13.028], [1.258, 2.208, 13.213], [7.118, 10.443, 13.234], [7.816, 2.035, 13.237], [4.898, 10.282, 13.247], [5.15, 4.025, 13.318], [2.244, 12.284, 13.321], [1.247, 5.308, 14.483], [7.132, 13.552, 14.498], [5.416, 1.006, 14.59], [2.505, 9.277, 14.654], [4.895, 7.008, 14.646], [10.741, 15.287, 14.599], [9.201, 7.373, 14.695], [6.279, 15.603, 14.633], [7.113, 6.938, 14.773], [4.191, 15.224, 14.718], [4.164, 2.824, 14.758], [10.045, 11.093, 14.785], [0.93, 0.786, 14.864], [6.816, 9.045, 14.896], [7.906, 4.876, 14.977], [5.008, 13.142, 14.91], [2.041, 3.381, 14.932], [7.928, 11.62, 14.979], [7.492, 0.884, 14.988], [4.604, 9.145, 15.018], [4.968, 4.113, 16.3], [10.826, 12.397, 16.302], [2.279, 6.019, 16.208], [8.137, 14.205, 16.262], [1.673, 8.143, 16.35], [7.497, 16.382, 16.265], [7.98, 2.389, 16.533], [5.177, 10.655, 16.513], [4.404, 6.19, 16.615], [10.263, 14.474, 16.566], [1.408, 2.037, 16.569], [7.347, 10.333, 16.619], [3.578, 1.684, 16.56], [9.495, 10.004, 16.712], [7.069, 4.248, 16.893], [4.2, 12.534, 16.759], [6.54, 6.38, 16.862], [3.629, 14.681, 16.777], [3.782, 8.239, 16.962], [6.666, -0.046, 16.88], [4.078, 3.146, 18.059], [10.064, 11.521, 18.166], [0.758, 0.764, 18.15], [6.762, 9.016, 18.139], [9.725, 7.428, 18.311], [6.688, 15.746, 18.092], [1.977, 3.321, 18.13], [7.865, 11.677, 18.389], [1.613, 5.338, 18.086], [7.508, 13.796, 18.268], [7.468, 1.23, 18.33], [4.696, 9.529, 18.337], [8.315, 5.043, 18.542], [5.37, 13.306, 18.433], [3.749, 5.335, 18.596], [9.753, 13.723, 18.63], [6.128, 3.012, 18.643], [3.436, 11.435, 18.524], [7.548, 7.147, 18.56], [4.653, 15.49, 18.444], [16.007, 14.94, 21.147], [9.8, 16.931, 21.038], [12.584, 18.545, 20.945], [17.635, 23.226, 21.069], [15.21, 21.649, 20.798], [10.982, 25.3, 21.33], [13.414, 27.307, 21.086], [13.228, 12.408, 20.175], [10.036, 13.842, 20.788], [12.566, 15.434, 21.161], [15.44, 17.883, 20.852], [11.524, 21.311, 20.813], [17.714, 19.839, 20.857], [13.495, 24.191, 20.44], [16.108, 25.83, 21.164], [18.984, 27.964, 20.553], [7.686, 11.745, 23.961], [10.293, 13.766, 24.038], [13.014, 15.858, 24.009], [9.235, 20.022, 24.052], [15.455, 18.022, 23.827], [11.813, 21.984, 23.959], [14.353, 24.111, 23.861], [16.958, 26.332, 23.983], [15.769, 14.612, 24.01], [9.507, 16.713, 23.988], [12.068, 18.821, 23.947], [17.21, 22.904, 23.984], [14.664, 20.935, 23.978], [10.928, 24.884, 24.13], [13.349, 27.059, 24.004], [13.099, 12.66, 24.065], [16.195, 15.028, 26.972], [9.982, 17.096, 26.972], [12.54, 19.163, 26.972], [17.657, 23.298, 26.972], [15.099, 21.231, 26.972], [11.444, 25.366, 26.972], [14.002, 27.433, 26.972], [13.637, 12.961, 26.972], [9.891, 13.478, 26.972], [12.449, 15.545, 26.972], [15.007, 17.613, 26.972], [11.352, 21.748, 26.972], [17.566, 19.68, 26.972], [13.911, 23.815, 26.972], [16.469, 25.883, 26.972], [19.028, 27.95, 26.972], [7.972, 11.927, 29.906], [10.53, 13.995, 29.906], [13.089, 16.062, 29.906], [9.434, 20.197, 29.906], [15.647, 18.13, 29.906], [11.992, 22.265, 29.906], [14.55, 24.332, 29.906], [17.109, 26.4, 29.906], [15.556, 14.512, 29.906], [9.342, 16.579, 29.906], [11.901, 18.646, 29.906], [17.018, 22.781, 29.906], [14.459, 20.714, 29.906], [10.804, 24.849, 29.906], [13.363, 26.916, 29.906], [12.997, 12.444, 29.906]]}, "notes_on_the_results": {"known_limit": "The size of a negative barrier is unsure. Such a value says only that this method finds no barrier, with r²SCAN+rVV10's Fermi level above even HSE06's bulk conduction edge. Electrons can then enter the ceramic and bend its bands over 1 to 3 nm, so the value depends on the depth at which it's read, which here is the middle of a thin slab. On TiO₂ and titanates, and less so on NaTaO₃ and WO₃, a negative value may come more from the line-up than from bending, as it depends on which atoms place the edge. Which atoms place the edge correctly wasn't established."}, "run_times": ["search of a film's placings with PET-MAD (224 atoms): 344 s on 16 vCPUs (AMD EPYC).", "r²SCAN+rVV10 relaxation of a slab (224 atoms): 389 s on 60 vCPUs (AMD EPYC).", "r²SCAN+rVV10 relaxation of a slab, 4 runs (64 to 160 atoms): 64 to 1,675 s each on 16 vCPUs (AMD EPYC).", "r²SCAN+rVV10 levels of a slab (224 atoms): 110 s on 60 vCPUs (AMD EPYC)."]}